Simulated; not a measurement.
{"material": "amorphous SiO₂/largely crystalline HfO₂ with an oxide layer of 50% B and 50% P", "family": "dipole layers between amorphous silica and largely crystalline hafnia", "design": {"dopant": "P", "codopant": "B", "share": 50}, "added_cations_1e14_per_cm2": {"B": 3.63, "P": 3.63}, "method": "Learned potentials made this structure. NEP89 quenched the two films, and PET-MAD relaxed them, and then, with every mass set to 25 u, melted the middle of the stack at 5000 K, held it at 3200 K for 4.5 ps, cooled it to 1400 K in 9 ps and then to 100 K, and relaxed it. r²SCAN at 500 eV (PAW, Γ point, dipole correction) then relaxed it for up to 12 steps, towards 0.12 eV/Å. Atoms tagged 0 stayed where the potentials put them, and those tagged 2 moved as one body. The undoped stacks' and crystalline oxides' values were calculated beforehand in the DFT code, with the same PAW files. A threshold shift is the vacuum step of a blank, which is the same stack with a layer of HfO₂, less this stack's. In trials with P alone, no chain of bonds joined the silica to the hafnia in 3 of 16 cells. The shift of such a cell is that of two separate faces with the oxide between them, and not of a bonded gate stack.", "check_against_measurements": "This method missed its check: for six elements, differences between mean shifts were 0.32 V off, where 0.25 was allowed and predicting no change gives 0.44. That supports a large change's direction, and not its size. The other quantities are unchecked. No measured shift was compared for B. No measured shift was compared for P.", "limits": "There is no silicon channel, gate metal or fixed charge, and the layer was put at the interface by hand. The potentials have no explicit long-range electrostatics. PET-MAD's energies favour large dipoles more than r²SCAN's do, so it probably exaggerates differences between layers. The slab's free faces can set its gap. The melt's height is fixed by an assumed volume for each oxide, which the added thickness mostly repeats.", "note": "This is one small glass. Its step scatters from glass to glass by 0.6 to 1.2 V, depending on the layer, so only the mean of many is a prediction. A state's shares are as the DFT code divides it among the atoms, and another division would give other shares.", "zero_of_the_shifts": "The blank only adds HfO₂ to HfO₂, which should shift nothing, yet its vacuum step lies 0.26 ± 0.05 V from that of the stack with no layer, for an unknown cause. So the zero of these shifts is unsure by about that much, and those from the blank were mostly more negative than the measured ones.", "threshold_shift_of_all_cells_V": {"mean": -0.343, "standard_error": 0.113, "cells": 126, "mean_from_the_stack_with_no_layer": -0.078}, "r2SCAN": {"vacuum_step_hafnia_less_silica_eV": -1.739, "slab_gap_eV": 3.516, "highest_filled_state_shares": {"O": 0.94, "Si": 0.0, "Hf": 0.01, "B": 0.0, "P": 0.05}, "lowest_empty_state_shares": {"O": 0.45, "Si": 0.0, "Hf": 0.55, "B": 0.0, "P": 0.0}, "threshold_shift_V": 0.965, "largest_force_left_eV_per_angstrom": 0.055, "dopants": {"B": {"effective_coordination_number": 2.95, "oxygen_bond_angstrom": 1.379, "share_of_its_oxygens_on_Si": 0.08, "share_of_its_oxygens_on_Hf": 0.75}, "P": {"effective_coordination_number": 3.93, "oxygen_bond_angstrom": 1.534, "share_of_its_oxygens_on_Si": 0.0, "share_of_its_oxygens_on_Hf": 0.81}}, "Si_O_Si_bridges": 47, "oxygens_on_one_Si": 2, "O_O_bonds": 0}, "structure_from_the_learned_potentials": {"cell_angstrom": [10.5, 10.5, 30.0], "elements": "O O O O O O Si O O O O Si O Si O O O O O O Si Si O O O Si O O Si Si O O Si O O O Si Si O O O Si O Si O Si O O O O O Si Si Si O O Si Si O Si O Si O Si O O O Si O O O Si O O O Hf O O O Hf Hf Hf O O O Hf Hf O O O O O O O O O O O Hf O O Hf O Hf O Hf O O Hf Hf O O Hf O O Hf Hf Hf O O O O O Hf Hf Hf O O O O O O Hf O O O Hf Hf O O Hf Hf O O B O O O O P O P O B O O B B O O P O O O O O P O", "tags": "100011010110110101000100011010111101001101001011100110001101101100100010121122221211212212122221111112212112212121122112222121111212211211122212111111111111111111111111", "positions_angstrom": [[0.229, 5.783, 12.777], [0.661, 9.747, 8.419], [6.392, 0.08, 6.154], [7.056, 6.276, 8.044], [9.265, 1.197, 11.999], [6.587, 4.418, 9.89], [3.548, 4.322, 8.666], [0.957, 0.553, 13.331], [1.014, 5.761, 5.796], [2.554, 8.357, 9.996], [3.035, 9.402, 12.372], [2.032, 4.522, 6.095], [4.089, 7.016, 11.754], [6.5, 9.311, 10.238], [0.21, 8.219, 6.301], [8.61, 2.068, 9.684], [8.786, 9.761, 7.144], [3.654, 5.387, 9.847], [6.623, 9.384, 8.568], [3.448, 2.837, 9.313], [7.683, 5.137, 8.975], [3.697, 8.479, 11.182], [4.848, 4.446, 7.697], [6.923, 8.059, 6.219], [3.56, 4.6, 5.443], [10.311, 6.146, 9.757], [5.033, 4.458, 11.956], [0.083, 6.417, 8.208], [1.794, 9.74, 9.565], [8.781, 2.547, 8.168], [6.436, 7.315, 13.83], [2.57, 4.861, 12.216], [1.466, 9.785, 12.398], [0.688, 8.504, 13.004], [0.452, 0.403, 6.041], [0.628, 3.121, 12.232], [10.4, 6.648, 6.597], [6.131, 1.59, 6.722], [0.709, 4.918, 10.33], [7.005, 8.002, 11.122], [1.228, 3.154, 5.646], [1.016, 4.653, 11.91], [7.602, 1.926, 7.281], [0.953, 1.858, 6.607], [0.032, 7.42, 10.742], [5.069, 4.354, 6.09], [8.758, 5.801, 9.967], [4.932, 9.295, 10.584], [7.161, 2.776, 11.784], [2.431, 1.623, 7.217], [10.278, 2.245, 7.661], [10.418, 1.856, 12.899], [7.981, 1.548, 11.081], [3.51, 1.493, 8.409], [5.62, 2.829, 5.77], [5.017, 1.381, 7.875], [7.334, 7.114, 12.494], [6.572, 4.263, 11.514], [8.871, 6.285, 6.111], [3.857, 5.434, 11.453], [1.039, 10.264, 10.909], [7.275, 6.494, 6.452], [7.351, 5.503, 12.196], [10.314, 7.303, 12.363], [2.263, 4.556, 7.707], [8.531, 4.134, 8.036], [7.155, 0.187, 10.81], [10.399, 9.663, 6.974], [6.222, 5.468, 5.697], [3.064, 0.186, 9.218], [1.003, 9.42, 15.991], [7.186, 9.444, 7.033], [5.406, 10.351, 18.425], [4.012, 10.315, 24.544], [3.242, 9.41, 17.132], [8.94, 8.305, 20.295], [9.249, 2.669, 22.543], [7.509, 7.875, 24.499], [7.514, 10.318, 24.547], [5.76, 3.916, 24.127], [5.864, 2.608, 20.418], [7.511, 1.258, 23.022], [0.445, 6.581, 20.734], [7.592, 1.702, 20.935], [4.01, 2.622, 24.494], [2.528, 3.616, 17.728], [4.015, 6.503, 23.021], [9.262, 0.139, 22.733], [9.5, 5.097, 19.401], [4.009, 5.066, 24.552], [3.438, 9.208, 19.897], [2.255, 2.662, 22.542], [0.515, 5.062, 24.557], [9.257, 7.916, 22.541], [5.764, 0.14, 22.73], [7.182, 4.181, 20.497], [0.413, 4.197, 20.981], [6.426, 0.831, 14.431], [3.331, 0.704, 18.847], [7.533, 6.727, 20.973], [3.221, 1.842, 17.226], [5.764, 9.168, 24.119], [5.758, 2.666, 22.539], [2.572, 4.118, 20.791], [7.51, 5.067, 24.556], [8.96, 3.293, 20.595], [4.59, 4.187, 20.522], [0.505, 2.62, 24.497], [9.259, 3.917, 24.131], [5.486, 9.417, 20.654], [5.763, 5.387, 22.737], [4.51, 0.94, 20.745], [7.512, 6.506, 23.027], [6.448, 5.526, 18.314], [7.009, 0.977, 16.921], [2.265, 9.165, 24.12], [0.516, 6.5, 23.024], [5.076, 8.336, 17.432], [0.379, 1.129, 20.913], [2.271, 7.912, 22.535], [7.504, 2.624, 24.5], [4.019, 7.873, 24.492], [9.263, 5.39, 22.745], [2.312, 7.571, 19.922], [4.011, 1.254, 23.019], [8.191, 5.839, 17.59], [3.884, 6.572, 20.905], [7.384, 9.46, 20.736], [2.673, 2.57, 19.581], [0.52, 7.871, 24.491], [5.733, 2.156, 18.498], [2.263, 5.384, 22.734], [9.262, 9.169, 24.125], [9.461, 10.155, 19.358], [5.349, 7.029, 15.96], [0.513, 10.312, 24.55], [5.883, 5.917, 20.142], [10.2, 0.363, 15.333], [8.704, 7.496, 18.533], [2.26, 0.136, 22.731], [0.511, 1.252, 23.024], [2.261, 3.916, 24.127], [5.724, 7.89, 19.323], [5.764, 7.915, 22.535], [6.49, 6.964, 15.191], [2.356, 7.287, 16.072], [0.672, 9.07, 20.59], [0.632, 3.544, 17.304], [8.832, 7.58, 12.863], [6.944, 0.086, 15.574], [1.369, 0.273, 18.821], [9.755, 2.883, 17.47], [9.883, 1.493, 16.843], [3.11, 6.369, 16.882], [8.436, 10.098, 15.355], [8.74, 3.878, 16.95], [6.086, 0.989, 17.921], [0.014, 5.341, 20.256], [6.198, 9.346, 16.06], [9.456, 2.469, 18.904], [0.339, 10.454, 19.916], [3.165, 5.079, 16.56], [1.301, 8.109, 18.157], [9.916, 2.102, 14.382], [7.64, 6.524, 15.806], [3.624, 6.93, 18.047], [1.936, 8.588, 16.856], [2.146, 5.16, 19.211]]}, "structure_after_r2SCAN": {"cell_angstrom": [10.5, 10.5, 30.0], "elements": "O O O O O O Si O O O O Si O Si O O O O O O Si Si O O O Si O O Si Si O O Si O O O Si Si O O O Si O Si O Si O O O O O Si Si Si O O Si Si O Si O Si O Si O O O Si O O O Si O O O Hf O O O Hf Hf Hf O O O Hf Hf O O O O O O O O O O O Hf O O Hf O Hf O Hf O O Hf Hf O O Hf O O Hf Hf Hf O O O O O Hf Hf Hf O O O O O O Hf O O O Hf Hf O O Hf Hf O O B O O O O P O P O B O O B B O O P O O O O O P O", "tags": "100011010110110101000100011010111101001101001011100110001101101100100010121122221211212212122221111112212112212121122112222121111212211211122212111111111111111111111111", "positions_angstrom": [[0.188, 5.712, 12.731], [0.661, 9.747, 8.419], [6.392, 0.08, 6.154], [7.056, 6.276, 8.044], [9.248, 1.202, 11.994], [6.563, 4.462, 9.89], [3.548, 4.322, 8.666], [0.911, 0.54, 13.325], [1.014, 5.761, 5.796], [2.559, 8.364, 10.009], [3.044, 9.436, 12.375], [2.032, 4.522, 6.095], [4.099, 7.034, 11.752], [6.504, 9.358, 10.226], [0.21, 8.219, 6.301], [8.621, 2.085, 9.688], [8.786, 9.761, 7.144], [3.647, 5.398, 9.839], [6.623, 9.384, 8.568], [3.448, 2.837, 9.313], [7.683, 5.137, 8.975], [3.703, 8.5, 11.192], [4.848, 4.446, 7.697], [6.923, 8.059, 6.219], [3.56, 4.6, 5.443], [10.31, 6.138, 9.749], [5.013, 4.463, 11.948], [0.083, 6.417, 8.208], [1.791, 9.742, 9.57], [8.781, 2.547, 8.168], [6.44, 7.542, 13.758], [2.557, 4.903, 12.207], [1.459, 9.764, 12.417], [0.757, 8.429, 12.997], [0.452, 0.403, 6.041], [0.721, 3.052, 12.064], [10.4, 6.648, 6.597], [6.131, 1.59, 6.722], [0.724, 4.909, 10.279], [7.076, 8.07, 11.077], [1.228, 3.154, 5.646], [1.026, 4.624, 11.851], [7.602, 1.926, 7.281], [0.953, 1.858, 6.607], [0.042, 7.404, 10.736], [5.069, 4.354, 6.09], [8.76, 5.788, 9.976], [4.942, 9.3, 10.586], [7.199, 2.854, 11.77], [2.431, 1.623, 7.217], [10.278, 2.245, 7.661], [10.464, 1.854, 12.801], [7.968, 1.592, 11.085], [3.51, 1.493, 8.409], [5.62, 2.829, 5.77], [5.017, 1.381, 7.875], [7.351, 7.202, 12.459], [6.558, 4.317, 11.515], [8.871, 6.285, 6.111], [3.852, 5.457, 11.445], [1.029, 10.242, 10.922], [7.275, 6.494, 6.452], [7.285, 5.59, 12.2], [10.335, 7.264, 12.354], [2.263, 4.556, 7.707], [8.531, 4.134, 8.036], [7.111, 0.256, 10.791], [10.399, 9.663, 6.974], [6.222, 5.468, 5.697], [3.064, 0.186, 9.218], [1.053, 9.912, 16.031], [7.186, 9.444, 7.033], [5.553, 11.002, 18.309], [4.169, 11.026, 24.438], [3.338, 9.987, 17.092], [9.114, 8.971, 20.192], [9.406, 3.38, 22.436], [7.666, 8.586, 24.392], [7.672, 11.029, 24.44], [5.917, 4.627, 24.02], [6.053, 3.322, 20.286], [7.668, 1.969, 22.915], [0.589, 7.294, 20.645], [7.766, 2.399, 20.826], [4.167, 3.333, 24.387], [2.615, 4.174, 17.594], [4.172, 7.214, 22.914], [9.419, 0.85, 22.626], [9.671, 5.798, 19.308], [4.166, 5.777, 24.446], [3.603, 9.946, 19.894], [2.412, 3.373, 22.435], [0.672, 5.773, 24.45], [9.414, 8.627, 22.435], [5.921, 0.85, 22.623], [7.373, 4.88, 20.383], [0.566, 4.926, 20.936], [6.597, 1.251, 14.069], [3.484, 1.369, 18.8], [7.695, 7.43, 20.87], [3.464, 2.448, 17.161], [5.921, 9.878, 24.012], [5.914, 3.377, 22.432], [2.719, 4.808, 20.647], [7.667, 5.778, 24.45], [9.153, 3.972, 20.477], [4.746, 4.88, 20.366], [0.662, 3.331, 24.391], [9.416, 4.628, 24.025], [5.709, 10.168, 20.543], [5.92, 6.098, 22.63], [4.706, 1.674, 20.636], [7.669, 7.217, 22.92], [6.624, 6.241, 18.234], [6.907, 1.629, 16.577], [2.422, 9.875, 24.013], [0.672, 7.211, 22.918], [5.188, 8.935, 17.357], [0.492, 1.86, 20.809], [2.428, 8.622, 22.428], [7.661, 3.335, 24.393], [4.176, 8.584, 24.386], [9.42, 6.101, 22.638], [2.456, 8.367, 19.995], [4.168, 1.964, 22.913], [8.374, 6.505, 17.517], [3.988, 7.228, 20.817], [7.59, 10.145, 20.682], [2.817, 3.211, 19.494], [0.677, 8.582, 24.385], [6.023, 2.794, 18.392], [2.42, 6.095, 22.628], [9.42, 9.88, 24.018], [9.613, 10.834, 19.246], [5.487, 7.562, 15.964], [0.67, 11.022, 24.444], [6.035, 6.614, 20.042], [10.146, 0.76, 15.426], [8.849, 8.2, 18.419], [2.417, 0.847, 22.624], [0.668, 1.963, 22.917], [2.418, 4.627, 24.02], [5.853, 8.594, 19.277], [5.921, 8.626, 22.428], [6.576, 7.406, 15.141], [2.439, 7.825, 16.13], [0.815, 9.826, 20.574], [0.79, 3.948, 16.894], [8.865, 7.582, 12.86], [6.912, 0.608, 15.336], [1.508, 0.956, 18.739], [9.888, 3.474, 17.322], [9.695, 2.06, 16.774], [3.252, 6.935, 16.909], [8.387, 10.504, 15.36], [8.881, 4.524, 16.913], [6.187, 1.634, 17.728], [0.186, 6.04, 20.162], [6.036, 9.975, 15.838], [9.85, 3.191, 18.82], [0.468, 11.17, 19.831], [3.352, 5.653, 16.548], [1.443, 8.729, 18.223], [10.011, 2.319, 14.254], [7.786, 7.116, 15.736], [3.796, 7.519, 18.042], [2.044, 9.146, 16.885], [2.169, 5.697, 19.037]]}, "run_times": ["melt and quench of 2 cells with the learned potential PET-MAD, 64 runs (168 atoms): 2,124 to 6,098 s each on 4 vCPUs (AMD EPYC, Intel Xeon).", "r²SCAN relaxation, 128 runs (168 atoms): 118 to 1,279 s each on 16 vCPUs (AMD EPYC, Intel Xeon).", "HSE06 single point, 4 runs (168 atoms): 417 to 1,063 s each on 16 vCPUs (AMD EPYC, Intel Xeon)."]}